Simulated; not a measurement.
{"formula": "Mg5(BO3)3F", "space_group": "Pnma", "property": "point defect", "of": {"defect": "Li on Mg's site", "site": ["Mg", "8d", 0.1515, 0.6487, 0.4891]}, "method": {"name": "r²SCAN supercell at one k-point, searched from several starting structures in PBEsol, corrected for its size, and set against HSE06's band edges", "program": "VASP 6.6.1, with our DFT code for the band edges and the permittivity, and pydefect 0.10.1 for the correction", "known_error": "Twenty-four acceptors' levels were 0.26 eV from measured ones on average, and mostly too deep; formation energies were 0.5 eV off for Schottky and Frenkel pairs, nearly all in halides, and a like calculation of neutral oxygen vacancies was 0.8 eV off."}, "notes": ["Only the nearest neighbours are listed, so longer bonds may be left out.", "The remaining notes are on the crystal's structure and ground state.", "The gap in r²SCAN is typically 20 to 30% too narrow, by our tests."], "caution": "Some of these results are doubtful; see the notes after them.", "structure": {"cell": {"a": 10.046, "b": 14.822, "c": 4.528}, "sites": [["Mg", "4c", 0.0808, 0.25, 0.0027], ["Mg", "8d", 0.1312, 0.0571, 0.4996], ["Mg", "8d", 0.1515, 0.6487, 0.4891], ["B", "4c", 0.2223, 0.25, 0.4538], ["B", "8d", 0.0743, 0.576, 0.0354], ["O", "4c", 0.2537, 0.25, 0.7486], ["O", "8d", 0.0079, 0.1352, 0.8112], ["O", "8d", 0.0542, 0.5546, 0.7431], ["O", "8d", 0.1845, 0.5455, 0.194], ["O", "8d", 0.2007, 0.171, 0.2975], ["F", "4c", 0.4427, 0.25, 0.1849]], "relaxed_in": "r²SCAN", "starting_structure": "a calculated one from the Materials Project"}, "values": {"stable_charges": null, "transition_levels": null, "formation_energy_with_fermi_level_at_valence_band_top_eV": null, "formation_energy_with_fermi_level_in_mid_gap_eV": null}, "ground_state": {"method": "r²SCAN", "program": "our DFT code", "energy_above_hull_meV_per_atom": 0, "magnetic_order": "none"}, "notes_on_the_results": {"notes": ["Charges from +1 to −1 were calculated, in a supercell of 144 atoms whose images lie 9.1 Å apart. There, at one mean-value k-point, away from Γ, VASP relaxed eleven defect structures with PBEsol, and then, with r²SCAN, the best at each charge that the defect held. A relaxation stops, often at its first step in the second functional, once it is predicted to gain under 4 meV more in the first or 8 meV in the second, and that gain is counted. One that runs out of steps may have up to 50 meV left. The size correction (after Kumagai and Oba) uses a static permittivity of 6.5 to 7.2 by axis. Of three sites it is on the one that is lowest at a charge of −1, by 0.21 and 0.38 eV in PBEsol. Its other charges were started only there, and on another site its levels may differ.", "The band edges are HSE06's, by our DFT code, 7.3 eV apart. Aligned by the mean electrostatic potential, HSE06's valence-band top lies 0.90 eV below r²SCAN's, and its conduction-band bottom 0.21 eV above r²SCAN's, whose gap is 6.15 eV with the supercell's settings. Unless it is said below, a deep level stays put while those edges move, so its depth changes by that edge's shift.", "The defect's levels aren't settled, since at a charge of +1 a run didn't finish or didn't settle.", "The study goes on without counting those runs of the defect, so none of the numbers below is settled. As the Fermi level rises through the gap, the defect's charge goes from 0 to −1. (0/−1) lies 2.11 eV above the valence-band top and 5.16 eV below the conduction-band bottom: its hole traps itself on a single O (one with 1 B, 1 Li and 2 Mg neighbours). That comes from the closed shell's own orbital, counted from the band edge, which avoids the self-interaction that spreads such a carrier. This level moves with that edge, so HSE06's shift is no part of its depth. A missing state could only deepen the acceptor level.", "At a charge of −1, it has 1 F at 1.97 Å and 5 O at 2.10 to 2.15 Å, where Mg had 1 F at 1.98 Å and 5 O at 2.05 to 2.11 Å. At a charge of 0 the defect has the trapped hole. 70% of its orbital is on one O, with 23% in all on two more O nearby. The first O's bond to B, of 1.38 Å, lengthens by 0.02 Å, its 2 bonds to Mg, of 2.01 to 2.12 Å, lengthen by between 0.15 and 0.18 Å, and its bond to Li, of 2.15 Å, lengthens by 0.31 Å.", "Formation energy, not settled: −0.45 eV with the Fermi level in mid-gap (1.08 eV at the valence-band top and −4.08 eV at the conduction-band bottom), under the conditions of growth that favour the defect most, with chemical potentials, counted from the elements at 0 K, of −2.85 eV for Li and −4.91 eV for Mg, in equilibrium with O₂ gas at 1000 K and 1 bar, solid LiF from the Materials Project, solid LiBO₂ from the Materials Project and solid LiMgBO₃ from our own calculations. Where the energy is below zero, the defect would form until it had moved the Fermi level.", "At a charge of 0 the defect can capture an electron from the conduction-band bottom, which frees 5.16 eV. Its luminescence isn't settled, since its levels aren't, so these numbers are only for information. The atoms then move, by 1.7 amu^½ Å in mass-weighted distance, and give 1.38 eV to phonons, so the emission peaks at 3.77 eV. Of that relaxation, 0.38 eV is the correction for the cell's size, mostly for the ions' polarisation beyond it. The motion and its forces are only those within the cell. By the forces that set off that motion, the phonons' mean energy is 92 meV, and so the Huang–Rhys factor is 15. That makes the band 0.84 eV wide at half its height in the cold, and 0.86 eV at 300 K. The two states' parabolas cross 2.6 eV up, which is the classical barrier to capture without light. Any error in HSE06's gap passes into these energies.", "At a charge of +1 at least one starting structure didn't settle, or rearranged the whole cell, and is left out."]}, "run_times": {"this_property": ["Our DFT code, r²SCAN single point (72 atoms, 16 k-points): 11 s on 16 vCPUs (AMD EPYC).", "Our DFT code, HSE06 single point with band energies (72 atoms, 8 k-points, bands at 1 k-point): 3.1 min on 32 vCPUs (AMD EPYC).", "Our DFT code, r²SCAN single point with band energies (72 atoms, 32 k-points, bands at 4 k-points): 20 s on 16 vCPUs (AMD EPYC).", "Our DFT code, r²SCAN DFPT Γ-point phonons, permittivity and Born charges with their ground state (72 atoms, 16 k-points, further k-points of its own for the field's response): 5.1 min on 16 vCPUs (AMD EPYC).", "pydefect, finite-size charge corrections, 19 runs: 2 to 7 s each on 4 vCPUs (AMD EPYC), summing to 66 s.", "Its runs, timed or not, include those on the perfect crystal, and any on an element, but not those behind its hull of competing phases."]}}